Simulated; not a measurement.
{"formula": "BaMg2IrZn", "space_group": "P4/mmm", "property": "electric field gradients and quadrupole couplings", "method": {"name": "r²SCAN", "program": "dft", "known_error": "These runs use's own PAW data, which differ from the ground state's."}, "notes": ["The gradients are for atoms at rest. Vzz is the tensor's principal value of largest size. A coupling is the size of eQVzz/h, for the isotope's tabulated quadrupole moment Q (Stone, IAEA, INDC(NDS)-0833, 2021).", "Spin–orbit coupling is left out, which can move the gradients at and beside Ir. In our tests it moved some heavy elements' by next to nothing, and Bi's in Bi₂Se₃ by over half."], "caution": "Some of these results are doubtful; see the notes after them.", "values": {"sites": {"Ba": {"Vzz_1e21_V_per_m2": 0.72, "asymmetry": 0.0, "isotope": "137Ba", "quadrupole_coupling_size_MHz": 4.11, "highest_NQR_line_MHz": 2.06}, "Mg": {"Vzz_1e21_V_per_m2": -4.43, "asymmetry": 0.13, "isotope": "25Mg", "quadrupole_coupling_size_MHz": 21.3, "highest_NQR_line_MHz": 6.37}, "Ir": {"Vzz_1e21_V_per_m2": -12.2, "asymmetry": 0.0, "Vzz_axis": "along c (towards a neighbouring Zn)", "isotope": "191Ir", "quadrupole_coupling_size_MHz": 241, "highest_NQR_line_MHz": 121}, "Zn": {"Vzz_1e21_V_per_m2": -13.4, "asymmetry": 0.0, "isotope": "67Zn", "quadrupole_coupling_size_MHz": 39.5, "highest_NQR_line_MHz": 11.9}}}, "structure": {"cell": {"a": 5.049, "c": 4.993}, "sites": [["Ba", "1a", 0, 0, 0], ["Mg", "2e", 0, 0.5, 0.5], ["Ir", "1d", 0.5, 0.5, 0.5], ["Zn", "1c", 0.5, 0.5, 0]], "relaxed_in": "r²SCAN", "starting_structure": "a calculated one from the Alexandria database"}, "ground_state": {"method": "r²SCAN", "program": "dft", "energy_above_hull_meV_per_atom": null, "magnetic_order": "none"}, "notes_on_the_results": {"notes": ["By Löwdin's projections in the DFT code, Ir's d orbitals hold 8.73 electrons, and dxy + dx²−y² − (dxz + dyz)/2 − dz² is +0.10, with z along the axis of Vzz. These counts move charge from anions to cations, so they compare only between sites with like neighbours, and to about 0.03 electron. A positive imbalance makes Vzz more positive, but uneven p orbitals, which aren't counted, often outweigh it.", "The gradient at Ir is less sure than the known error says.", "At Ba, Mg and Zn, a coarser mesh of k-points may change the gradient by up to a quarter, or by 0.04 × 10²¹ V/m² where it is small.", "The remaining notes are on the crystal's structure and ground state.", "We don't give the energy above the hull, which is in doubt."]}, "run_times": {"this_property": ["r²SCAN single point with electric field gradients (5 atoms, 3,168 k-points): 32 s on 4 vCPUs (Intel Xeon).", "r²SCAN single point with electric field gradients on a coarser k-mesh as a check (5 atoms, 1,458 k-points): 38 s on 4 vCPUs (Intel Xeon).", "r²SCAN single point (5 atoms, 686 k-points): 14 s on 4 vCPUs (AMD EPYC).", "Together these used 5.6 vCPU-minutes."]}}